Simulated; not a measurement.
{"formula": "BaZn2As2", "space_group": "Pnma", "property": "the gap and the moments in a hybrid functional", "method": {"name": "a hybrid functional, starting from the crystal as relaxed in r²SCAN", "program": "dft", "settings": {"hybrid": "r2SCAN0"}, "run_in": "r²SCAN0", "as_run": ["The DFT code calculated the crystal as relaxed in r²SCAN, with no atom moved, in r²SCAN0, which has 25% exact exchange at every range, with the rest of exchange and correlation from r²SCAN."], "in_general": "Bands and any moments are made self-consistent in the hybrid from the ground state's magnetic order, with atoms held and without spin–orbit coupling. The less a crystal screens, the more exact exchange it needs. In our tests against 125 nonmagnetic solids' measured gaps, HSE06 was mostly nearer where PBE0 gave under 5 eV, which averaged 0.5 too wide. PBE0 was nearer above. Beyond 6.5 eV both fell short. The DFT code gives the levels and the moments, and our own scripts find the band edges among them."}, "notes": ["The DFT code calculated the crystal as relaxed in r²SCAN, with no atom moved, in r²SCAN0, which has 25% exact exchange at every range, with the rest of exchange and correlation from r²SCAN."], "structure": {"cell": {"a": 10.032, "b": 4.246, "c": 10.874}, "sites": [["Ba", "4c", 0.247, 0.25, 0.3262], ["Zn", "4c", 0.048, 0.25, 0.6172], ["Zn", "4c", 0.099, 0.25, 0.0505], ["As", "4c", 0.3504, 0.25, 0.0399], ["As", "4c", 0.4788, 0.25, 0.6595]], "relaxed_in": "r²SCAN", "starting_structure": "a measured one from the Crystallography Open Database"}, "values": {"band_gap_by_r²SCAN0_in_eV": 1.59}, "notes_on_the_results": {"notes": ["Band gap (r²SCAN0): 1.59 eV, direct, at Γ. r²SCAN's own gap is 0.54 eV, and direct."]}, "run_times": {"this_calculation": ["r²SCAN0 single point (20 atoms, 32 k-points): 57 s on 32 vCPUs (Intel Xeon)."]}}